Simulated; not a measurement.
{"formula": "Sr3MoO6", "space_group": "P2_1/c", "property": "point defect", "of": {"defect": "Mo on Sr's site", "site": ["Sr", "2a", 0, 0, 0]}, "method": {"name": "r²SCAN supercell at one k-point, searched from several starting structures in PBEsol, corrected for its size, and set against HSE06's band edges", "program": "VASP 6.6.1, with our DFT code for the band edges and the permittivity, and pydefect 0.10.1 for the correction", "known_error": "This sort of defect wasn't checked systematically, but donors' levels deeper than 0.1 eV were 0.4 eV from measured ones on average, and anion vacancies' 0.6 eV; formation energies were 0.5 eV off for Schottky and Frenkel pairs, nearly all in halides, and a like calculation of neutral oxygen vacancies was 0.8 eV off."}, "notes": ["Charges from +5 to +2 were calculated, in a supercell of 80 atoms whose images lie 11.6 Å apart. There, at one mean-value k-point, away from Γ, VASP relaxed 16 defect structures with PBEsol, and then, with r²SCAN, the best at each charge that the defect held. A relaxation stops, often at its first step in the second functional, once it is predicted to gain under 4 meV more in the first or 8 meV in the second, and that gain is counted. One that runs out of steps may have up to 50 meV left. The size correction (after Kumagai and Oba) uses a static permittivity of 21 to 29 by axis.", "The remaining notes are on the crystal's structure and ground state.", "The gap in r²SCAN is typically 20 to 30% too narrow, by our tests."], "caution": "Some of these results are doubtful; see the notes after them.", "values": {"host_band_gap_eV": 3.69, "stable_charges": [5, 4, 3, 2], "further_charges_may_be_stable": true, "transition_levels": [{"charges": "+5/+4", "above_valence_band_eV": 1.19, "below_conduction_band_eV": 2.51}, {"charges": "+4/+3", "above_valence_band_eV": 2.95, "below_conduction_band_eV": 0.74, "kind": "electron localised at the defect"}, {"charges": "+3/+2", "above_valence_band_eV": null, "below_conduction_band_eV": null}], "formation_energy_with_fermi_level_at_valence_band_top_eV": {"+5": -13.71, "+4": -12.53, "+3": -9.57, "+2": null}, "formation_energy_with_fermi_level_in_mid_gap_eV": -5.14, "growth_for_these_energies": {"favours_the_defect": "most", "chemical_potentials_from_elements_at_0_K_eV": {"Mo": -0.47, "Sr": -2.59}, "in_equilibrium_with": ["solid SrMoO₄ from the Materials Project", "solid Sr₂MoO₄ from the Materials Project"]}, "opposite_growth": {"chemical_potentials_from_elements_at_0_K_eV": {"Mo": -7.45, "Sr": -4.85}, "in_equilibrium_with": ["O₂ gas at 1000 K and 1 bar", "solid SrO from the Materials Project"], "adds_to_formation_energy_eV": 4.72}, "unpaired_electrons": {"+5": 1, "+4": 0, "+3": 1}, "capture_of_a_carrier": {"charge_before": 5, "captures": "electron", "zero_phonon_line_eV": 2.51, "relaxation_energy_eV": 0.39, "mean_phonon_energy_meV": 37, "huang_rhys_factor": null, "classical_barrier_to_nonradiative_capture_eV": 2.92, "emission_peak_if_radiative_eV": 2.12, "emission_width_at_300_K_eV": 0.36}}, "structure": {"cell": {"a": 5.809, "b": 6.07, "c": 10.154, "beta": 124.84}, "sites": [["Sr", "2a", 0, 0, 0], ["Sr", "4e", 0.2598, 0.0532, 0.7453], ["Mo", "2d", 0.5, 0, 0.5], ["O", "4e", 0.1805, 0.0465, 0.2828], ["O", "4e", 0.2752, 0.6727, 0.0449], ["O", "4e", 0.3989, 0.2369, 0.0646]], "relaxed_in": "r²SCAN", "starting_structure": "a calculated one from the Alexandria database"}, "ground_state": {"method": "r²SCAN", "program": "our DFT code", "energy_above_hull_meV_per_atom": 13, "magnetic_order": "none"}, "notes_on_the_results": {"notes": ["Aligned by the mean electrostatic potential, HSE06's valence-band top lies 0.73 eV below r²SCAN's, and its conduction-band bottom 0.26 eV above r²SCAN's, whose gap is 2.70 eV with the supercell's settings. Unless it is said below, a deep level stays put while those edges move, so its depth changes by that edge's shift.", "At the level (+4/+3) the electron is localised on a single Mo (one with 6 O neighbours). Its energy is taken from the orbital that it fills, in the distorted cell with that orbital empty, since r²SCAN would spread it out, and moves with the conduction-band bottom from r²SCAN to HSE06. The level (+3/+2) isn't given: a further electron may well be held like the one before it, but this method can't show how deeply. It isn't known whether the defect can turn negative.", "At a charge of +4, it has 6 O at 1.80 to 2.44 Å, where Sr had 6 O at 2.42 to 2.48 Å, and 3 O atoms have moved 0.6 to 0.7 Å towards the defect's site. At a charge of +5, with one unpaired electron and 67% of the atoms' spin on two O, it has 6 O at 1.91 to 1.97 Å, where Sr had 6 O at 2.42 to 2.48 Å. At a charge of +3 the defect has the localised electron. 71% of its orbital is on one Mo, with 21% in all on three O nearby. The Mo's 6 bonds to O, of 1.82 to 2.37 Å, change by between −0.09 and +0.10 Å.", "At a charge of +5 the defect can capture an electron from the conduction-band bottom, which frees 2.51 eV. The atoms then move, by 9.0 amu^½ Å in mass-weighted distance, and give 0.39 eV to phonons, so the emission peaks at 2.12 eV. By the forces that set off that motion, the phonons' mean energy is 37 meV, and so the Huang–Rhys factor is 10. That makes the band 0.28 eV wide at half its height in the cold, and 0.36 eV at 300 K. The two states' parabolas cross 2.9 eV up, which is the classical barrier to capture without light. Any error in HSE06's gap passes into these energies. Stiff modes rule the phonons' mean energy, and far softer ones the atoms' motion, so that Huang–Rhys factor can't be trusted. The electron is taken from its band's edge, though by this method it first traps itself in this crystal, by 0.37 eV, which would lower the zero-phonon line by as much. In our tests in GaN, this method's emission peaks were 0.15 to 0.9 eV too low.", "At a charge of +5 at least one starting structure didn't settle, or rearranged the whole cell, and is left out. It didn't settle on every site, so a lower one may have been missed. Where Mo has a partly filled d or f shell, its levels are less sure, since r²SCAN misplaces such a shell. At a charge of +5 the correction for the cell's size is −0.1 eV. It takes the charge as a point, and hasn't been tested here at so high a charge, so what rests on that state is less sure than usual.", "These further numbers aren't settled. By r²SCAN's own states, at +5, +4, +3 and +2, without the trapped one, (+3/+2) lies 0.04 eV inside the conduction band.", "By this method an electron also traps itself in the perfect crystal, by 0.37 eV, so no more than the rest of its depth binds it to the defect. Whether a charge more negative than +2 is stable isn't known, since that turns on an energy that this method can't give.", "These numbers aren't settled, and are only for information. With the Fermi level at the valence-band top, the formation energy came out at −6.11 eV or less at a charge of +2, −2.52 eV or less at +1 and 1.15 eV or less at 0. A bound isn't a run's energy, but that of the next charge with a weakly bound carrier added.", "O₂ is taken as no richer than at 1000 K and 1 bar, and all else is at 0 K. With the Fermi level less than 3.19 eV above the valence-band top its energy is below zero, so it would form until it had pushed the Fermi level back.", "By this method, the last hole at a charge of +5 is bound hardly more deeply, if at all, than one that traps itself in the perfect crystal, which gains 1.46 eV with its self-interaction avoided. So it may belong or pass to the host, and that charge may not be stable. Only the nearest neighbours are listed, so longer bonds may be left out. In such a compound of Mo, HSE06's gap may be too wide as well as too narrow, and the levels' depths err with it. The edges' error also passes into the formation energies of charged states, and of those with a shallow or localised carrier.", "The remaining notes are on the crystal's structure and ground state.", "The crystal lies 13 meV per atom above another structure of this formula, one built by analogy with a form of Sr₃WO₆, in space group P1."]}, "run_times": {"this_property": ["Our DFT code, r²SCAN single point (20 atoms, 36 k-points): 10 s on 4 vCPUs (AMD EPYC).", "Our DFT code, HSE06 single point with band energies (20 atoms, 36 k-points, bands at 5 k-points): 2.2 min on 16 vCPUs (AMD EPYC).", "Our DFT code, r²SCAN single point with band energies (20 atoms, 64 k-points, bands at 4 k-points): 16 s on 4 vCPUs (AMD EPYC).", "Our DFT code, r²SCAN DFPT Γ-point phonons, permittivity and Born charges with their ground state (20 atoms, 60 k-points, further k-points of its own for the field's response): 72 s on 16 vCPUs (AMD EPYC).", "pydefect, finite-size charge corrections, 34 runs: 2 to 6 s each on 4 vCPUs, summing to 1.8 min.", "Its runs, timed or not, include those on the perfect crystal, and any on an element, but not those behind its hull of competing phases."]}}